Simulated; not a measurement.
{"material": "amorphous In₇₉Zn₁₁Zr₁₀ oxide", "nominal_atomic_percent": {"In": 31.66, "O": 59.92, "Zn": 4.41, "Zr": 4.01}, "how_its_cells_were_made": "The learned potential PET-MAD-S 1.6 cooled 6 melts of about 101 atoms (starting temperature 3100 to 3500 K) at 69 to 700 K/ps, with its pressure corrected to DFT's, to 45% of their starting temperature, and then to 300 K in a few ps. VASP, in r²SCAN+rVV10 without spin, then relaxed each glass's atoms and volume at 0 K. Springs kept the hot anions from pairing. So fast a quench leaves more disorder than a real glass has, and the composition may really crystallise or unmix.", "cell": "Number 5 of 6. One cell's values scatter about the glass's.", "atoms_in_the_cell": {"In": 32, "O": 60, "Zn": 4, "Zr": 4}, "structure": {"method": "A learned potential's quench, last relaxed in r²SCAN+rVV10 by our DFT code.", "cubic_cell_side_angstrom": 11.025, "positions_angstrom": {"In": [[2.79, 6.2, 0.7], [2.82, 8.64, 4.7], [7.86, 10.0, 1.13], [6.54, 1.95, 8.34], [10.32, 6.94, 1.24], [6.53, 7.22, 1.2], [2.71, 7.75, 8.59], [1.99, 9.42, 1.08], [9.02, 4.71, 6.68], [10.63, 6.8, 4.88], [0.14, 5.83, 8.75], [9.61, 1.49, 8.87], [7.88, 8.0, 3.96], [10.74, 10.37, 4.21], [4.79, 10.36, 2.21], [3.84, 0.29, 7.28], [8.63, 1.92, 5.63], [10.86, 3.82, 3.05], [7.86, 2.09, 0.91], [2.59, 3.04, 2.97], [4.43, 1.39, 10.83], [5.49, 3.63, 5.83], [7.67, 7.38, 9.18], [4.98, 9.34, 9.83], [8.71, 4.59, 10.54], [6.1, 10.82, 5.25], [8.14, 4.69, 3.5], [0.78, 2.33, 6.22], [2.24, 5.54, 6.1], [10.67, 0.55, 1.05], [4.9, 5.86, 3.58], [5.56, 2.41, 2.8]], "O": [[2.46, 1.97, 10.19], [0.6, 8.03, 8.48], [8.68, 8.09, 1.95], [3.6, 7.79, 10.43], [3.78, 1.94, 1.75], [9.11, 10.7, 10.55], [4.32, 3.89, 3.88], [6.76, 8.71, 10.75], [6.97, 5.82, 10.62], [3.61, 4.09, 6.76], [6.23, 0.63, 0.92], [4.7, 6.07, 1.47], [8.99, 3.81, 1.64], [10.94, 10.94, 8.23], [2.69, 9.95, 8.4], [1.37, 9.89, 5.44], [9.72, 8.69, 4.87], [0.26, 10.03, 2.29], [5.07, 0.65, 3.75], [1.24, 7.5, 0.92], [5.17, 0.28, 9.03], [8.82, 0.66, 2.07], [0.07, 5.57, 6.59], [3.83, 10.38, 0.32], [5.75, 7.91, 8.31], [6.28, 3.48, 1.19], [1.44, 3.61, 4.65], [6.93, 8.76, 5.66], [4.46, 9.78, 6.02], [8.97, 5.62, 8.61], [3.06, 9.44, 2.81], [1.67, 6.8, 4.52], [5.68, 5.73, 5.7], [9.53, 3.65, 4.68], [0.79, 10.29, 10.67], [2.27, 5.71, 8.34], [4.98, 3.04, 9.39], [9.52, 7.65, 10.44], [5.38, 1.53, 6.49], [7.33, 3.43, 6.92], [6.9, 6.26, 3.02], [10.61, 2.08, 10.63], [1.68, 4.58, 1.78], [10.76, 5.18, 10.85], [10.2, 5.83, 3.01], [0.96, 3.74, 9.03], [0.75, 2.23, 1.95], [3.18, 4.49, 10.6], [8.1, 0.74, 7.61], [10.62, 1.18, 5.02], [8.02, 2.67, 9.88], [8.82, 8.82, 8.12], [8.13, 11.03, 5.01], [2.31, 1.75, 7.51], [10.03, 2.81, 7.23], [4.64, 7.72, 4.29], [6.95, 3.05, 4.23], [8.58, 6.18, 5.2], [3.28, 7.45, 6.62], [6.42, 9.09, 2.49]], "Zn": [[1.62, 0.45, 9.3], [5.27, 4.5, 10.94], [8.44, 9.86, 6.6], [0.99, 9.65, 7.23]], "Zr": [[10.21, 9.3, 9.53], [5.34, 7.62, 6.3], [2.98, 3.64, 8.66], [1.11, 3.39, 0.04]]}}, "density": {"method": "The volume that VASP's r²SCAN+rVV10 gave after the learned potential's quench.", "known_error": "It was 4% from the measured density (root mean square) in 45 oxide glasses and dense films.", "g_per_cm3": 6.52}, "thermal_conductivity": {"method": "Calculated by the harmonic theory of Allen and Feldman, in r²SCAN+rVV10 without spin, by our plane-wave PAW DFT code. That relaxed the cell's atoms again at its volume, to 0.003 eV/Å, and found its force constants by perturbation theory, at 500 eV and Γ. They were interpolated to 4×4×4 wavevectors, with the long-ranged forces of the Born charges. A mode's diffusivity sums its couplings to the others by the heat flux, and we gave that sum's delta function a Gaussian's standard deviation of 0.98 meV, which is four spacings of the lower half of the modes. The modes have Bose–Einstein statistics, and the structure is frozen at every temperature. Anharmonicity, the long free paths of sound waves, any electrons' heat and a film's interfaces are left out.", "known_error": "It usually reads low, and it failed its check on films. For about 55 bulk oxide glasses at room temperature, it gave a median 0.8 of the measured value, and 0.65 to 1.1 for eight in ten. About a quarter of those were measured as diffusivities, which we multiplied by our own heat capacities. For 19 oxide and nitride films the median was 0.8 too, but that range was 0.5 to 1.6, and it predicted the changes between one laboratory's films no better than assuming none. In–Zn and In–Ga–Zn oxides read 0.45 to 0.75, and no oxide of Hf or Zr could be checked. Other temperatures are nearly unchecked, and the cold values can be much lower still, as Si₃N₄'s was at 100 K.", "at_300_k_w_per_m_k": 0.809, "along_x_y_and_z_at_300_k_w_per_m_k": [0.85, 0.818, 0.76], "by_temperature_w_per_m_k": {"100 K": 0.448, "150 K": 0.592, "200 K": 0.693, "250 K": 0.762, "300 K": 0.809, "400 K": 0.866, "500 K": 0.896, "600 K": 0.914}}, "dielectric_response": {"method": "Perturbation theory in r²SCAN+rVV10 by our DFT code, on a shifted 2×2×2 mesh, with the ions' part from the harmonic modes at Γ. One soft mode can dominate that part in a cell.", "known_error": "These weren't themselves checked against measurements. In 356 oxide cells both constants were a median 2% above those of a method in VASP, whose static constant erred by about 25% against measured oxides. That one was 1.6 to 1.8 times too high for five of nine films with much La or Zr, and only 0.4 to 0.6 of the four highest measured constants, those of Nb₂O₅, SrTa₂O₆, LaLuO₃ and a bismuth borate.", "electronic_dielectric_constant": 4.46, "static_dielectric_constant": 16.3, "mean_born_charges_e": {"In": 3.25, "O": -2.21, "Zn": 2.2, "Zr": 4.89}}, "notes_on_the_results": {"remarks": ["4 of the 6 melts showed Bragg peaks at first, and ended amorphous only when cooled again, faster."]}, "run_times": ["r²SCAN+rVV10 relaxation, perturbation theory with a field and Allen–Feldman sums in our DFT code (100 atoms): 658 s on 16 vCPUs (AMD EPYC)."]}